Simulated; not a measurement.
{"formula": "InPO4", "space_group": "Pnma", "property": "Bader charges", "method": {"name": "r²SCAN, with Bader's analysis of the density", "program": "our DFT code", "known_error": "In our tests on over 100 crystals, our DFT code's and VASP's mean charges of an element differed by 0.01 e in the median, and by about 0.3 e at most, in perchlorates, where our DFT code's match a calculation with all the electrons."}, "notes": ["A Bader charge is not an oxidation state: in a salt it's usually smaller, and in an alloy it also counts how the atoms share the space.", "Our own script averages the atoms' charges, and gives any maximum of the density on a bond between two like atoms of a non-metal or metalloid to those atoms.", "The remaining notes are on the crystal's structure and ground state.", "A real form can lie above another if it is made at high pressure or temperature. DFT can also misrank two forms, as r²SCAN puts rutile above anatase, and hcp Co above bcc.", "The gap in r²SCAN is typically 20 to 30% too narrow, by our tests."], "structure": {"cell": {"a": 8.926, "b": 6.923, "c": 4.829}, "sites": [["In", "4a", 0, 0, 0], ["P", "4c", 0.1774, 0.25, 0.4822], ["O", "4c", 0.1219, 0.25, 0.7877], ["O", "4c", 0.3527, 0.25, 0.4611], ["O", "8d", 0.1256, 0.0639, 0.3459]], "relaxed_in": "r²SCAN", "starting_structure": "a calculated one from the Materials Project"}, "values": {"mean_charges_e": {"In": 2.11, "P": 3.89, "O": -1.5}, "mean_basin_volumes_Å3": {"In": 11.7, "P": 2.8, "O": 14.9}}, "ground_state": {"method": "r²SCAN", "program": "our DFT code", "energy_above_hull_meV_per_atom": 6, "magnetic_order": "none"}, "notes_on_the_results": {"notes": ["The remaining notes are on the crystal's structure and ground state.", "The crystal lies 6 meV per atom above another structure of this formula, a measured one (COD 2310636) in space group Cmcm."]}, "run_times": {"this_property": ["Our DFT code, r²SCAN single point with Bader charges (24 atoms, 120 k-points): 32 s on 4 vCPUs (AMD EPYC)."]}}